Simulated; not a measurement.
{"formula": "Li2V2Se3S", "space_group": "P3m1", "property": "refractive index and optical absorption", "method": {"name": "r²SCAN by independent particles, moved to HSE06's gap, without excitons, local fields, phonons or spin–orbit coupling", "program": "dft", "known_error": "We have no test on magnets, and in our tests on 54 other crystals with direct gaps over 1.2 eV, it missed the refractive index measured below the gap by 3% on average."}, "notes": ["HSE06 can open a false gap in a magnetic chalcogenide, pnictide or intermetallic compound of V, Cr, Fe, Co or Ni that is really a metal, or make a real gap far too wide: in one of our tests three times the measured one.", "The onsets share the error of HSE06's gap. In our tests on 44 magnetic insulators of 3d metals, HSE06 missed the measured gap, mostly an edge of absorption, by 0.7 eV on average, and was usually too wide.", "The remaining notes are on the crystal's structure and ground state.", "r²SCAN can choose the wrong magnetic order, or give one to a crystal that really has none."], "caution": "Some of these results are doubtful; see the notes after them.", "values": {"refractive_index_at_long_wavelengths": 3.23, "electronic_permittivity": 10.5, "refractive_index_at_589_nm": 3.47, "refractive_index_at_589_nm_by_polarisation": {"across c": 3.73, "along c": 2.95}, "birefringence_at_long_wavelengths": 0.845, "birefringence_at_589_nm": 1.365, "abbe_number": null, "onset_of_direct_absorption_at_1_per_μm_eV": 1.36, "onset_above_band_gap_eV": 0.14, "onset_of_direct_absorption_at_10_per_μm_eV": 1.59, "direct_absorption_at_589_nm_per_μm": 30, "efficiency_of_an_ideal_solar_cell_0.5_μm_thick_by_direct_absorption_percent": 27.2}, "structure": {"cell": {"a": 3.464, "c": 13.176}, "sites": [["Li", "1a", 0, 0, 0], ["Li", "1a", 0, 0, 0.4911], ["V", "1a", 0, 0, 0.2322], ["V", "1a", 0, 0, 0.7433], ["Se", "1b", "1/3", "2/3", 0.624], ["Se", "1b", "1/3", "2/3", 0.8621], ["Se", "1c", "2/3", "1/3", 0.3529], ["S", "1c", "2/3", "1/3", 0.1236]], "relaxed_in": "r²SCAN", "starting_structure": "a calculated one from the Open Quantum Materials Database"}, "ground_state": {"method": "r²SCAN", "program": "dft", "energy_above_hull_meV_per_atom": 59, "magnetic_order": "antiferromagnetic"}, "notes_on_the_results": {"notes": ["Every transition is moved up by 1.13 eV, which makes the least direct gap 1.36 eV, as in HSE06. The band gap in HSE06 is 1.23 eV, and without phonons nothing is absorbed between the two.", "The transition across r²SCAN's least direct gap is weak: its Kane energy 2|p|²/m is 0.01 eV, as a mean over polarisations (0.02 across c and 0.00 along c). The first transition at that point whose mean Kane energy is 1 eV or more lies 2.76 eV higher.", "Some polarisation reaches 1 per μm at 1.36 eV, and at 1.56 eV all of them do, a spread of 0.19 eV. By axis, it is first reached at 1.36 eV across c and 1.54 eV along c. In between, the strongest absorption falls back to 1.1 per μm, at 1.48 eV.", "Up to 8 eV, the mean ε₂, smoothed by 0.1 eV, has peaks of 9.1 at 2.0 eV, 8.9 at 3.0 eV and 11 at 4.8 eV.", "Light of 589 nm lies above the direct gap, so the index there is the real part of a complex one, which we haven't tested and which can change fast with the wavelength. The mean index doesn't rise from 656 nm to 486, where it is 3.58 and 2.75, so it has no Abbe number.", "The mean indices, the absorption, its onsets and the efficiency are from n and k averaged over the three principal polarisations, whose permittivities are the eigenvalues of the complex tensor. The electronic permittivity is the mean of those eigenvalues in the static limit, and so needn't be the mean index squared. At 589 nm the three polarisations have indices of 2.95, 3.12 and 4.33, and coefficients 4πk/λ of 2.8, 22 and 64 per μm. The calculated state has less symmetry than the space group, so the principal polarisations aren't those that the space group singles out, and this spectrum is that of one domain. A figure across c is from ε averaged over that plane. The onsets that are given for single polarisations are for linear ones, which needn't be these. Where the polarisations differ much, a real film or powder can be far from their mean, depending on its grains' size and orientation.", "Sunlight (AM1.5G) offers 38.7 mA/cm² above the band gap of 1.23 eV, of which a film 500 nm thick on a mirror, with no reflection at its front, absorbs 31.9 by direct transitions. With only the radiative loss of a perfect absorber with that gap, a film's efficiency would be 27.2%. That is as uncertain as the absorption near the edge.", "The shift exceeds the gap that it corrects, so the strength of the absorption near the edge is uncertain. Where that absorption is strong, the index is uncertain too, even at long wavelengths. In a magnet one shift for all transitions is crude, and those within an ion's own shell, which colour many such crystals, are missing. Its magnetic order, with its orbitals, has less symmetry than the given structure, and so adds to any difference between polarisations. Domains, or warmth, would average that part out.", "The order of its spins splits polarisations that the given structure makes alike, so the spread of the onsets is unsure, and the birefringence may owe something to that order.", "The remaining notes are on the crystal's structure and ground state.", "A non-collinear magnetic order, of which none was calculated, is likely to be lower.", "In its magnetic order, a distortion shifts atoms by up to 0.02 Å, which is averaged out in the structure that is given.", "Calculated moments can open a gap as narrow as this crystal's in one that is really a metal, as r²SCAN's do in TaSe₂, though a real gap may also be wider."]}, "run_times": {"this_property": ["HSE06 single point with band energies (32 atoms, 12 k-points, bands at 6 k-points, spin-polarised): 3.1 min on 32 vCPUs (Intel Xeon).", "r²SCAN single point with independent-particle optics (32 atoms, 144 k-points, 322 bands, k·p interpolation between the k-points, spin-polarised): 10 min on 16 vCPUs (Intel Xeon).", "r²SCAN single point with independent-particle optics (32 atoms, 144 k-points, 1 k-point for the optics, 78 empty bands, spin-polarised): 3.4 min on 16 vCPUs (Intel Xeon).", "Together these used 5.3 vCPU-hours."]}}